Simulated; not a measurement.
{"formula": "Pb3Se2Cl2", "space_group": "C2/m", "property": "band gap", "method": {"name": "HSE06, without phonons or spin–orbit coupling, but for the values that name the coupling", "program": "dft", "known_error": "In our tests on ten halides of Tl or Pb, HSE06 without spin–orbit coupling missed the measured gap by 0.3 eV on average, either way."}, "notes": ["HSE06's band edges were sought on its k-mesh, at points where the ground state's bands lie at or near their edges, and where its own levels pointed to a narrower gap. So a place that symmetry doesn't fix is usually taken from those bands, and is only rough.", "The change that spin–orbit coupling makes to the gap is from HSE06 made self-consistent with it.", "In our tests on five halides of Tl or Pb, HSE06's gap with the coupling was 0.4 to 1.0 eV narrower than the measured one.", "Coordinates of k are in the reciprocal axes of the conventional cell."], "caution": "The crystal's structure or ground state is in some doubt; see the notes after the results.", "structure": {"cell": {"a": 14.287, "b": 4.344, "c": 6.885, "beta": 93.61}, "sites": [["Pb", "2a", 0, 0, 0], ["Pb", "4i", 0.2624, 0, 0.7446], ["Se", "4i", 0.3627, 0, 0.1171], ["Cl", "4i", 0.1064, 0, 0.3697]], "relaxed_in": "r²SCAN+rVV10", "starting_structure": "a calculated one from the Alexandria database"}, "values": {"band_gap_eV": 1.8, "gap_type": "direct", "valence_top_at": "near k = (0.97, 0, 0.18)", "conduction_bottom_at": "near k = (0.97, 0, 0.18)", "least_direct_gap_eV": 1.8, "band_gap_with_spin_orbit_eV": 1.3, "least_direct_gap_with_spin_orbit_eV": 1.3}, "ground_state": {"method": "r²SCAN+rVV10", "program": "dft", "energy_above_hull_meV_per_atom": 71, "band_gap_eV": 1.52, "band_gap_with_spin_orbit_eV": 1.04, "magnetic_order": "none"}, "notes_on_the_results": {"notes": ["The remaining notes are on the crystal's structure and ground state.", "The crystal's relaxation moved far from the starting structure."]}, "run_times": {"this_property": ["HSE06 single point with band energies, 2 runs (7 atoms, bands at 5 k-points): 8 s (16 k-points) and 31 s (48 k-points) on 16 vCPUs (Intel Xeon).", "HSE06+SOC single point with band energies (7 atoms, 16 k-points, bands at 5 k-points): 68 s on 16 vCPUs (Intel Xeon).", "Together these used 29 vCPU-minutes."]}}